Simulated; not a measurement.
{"formula": "GdCCl", "space_group": "C2/m", "property": "Bader charges", "method": {"name": "r²SCAN+rVV10, with Bader's analysis of the density", "program": "our DFT code", "known_error": "In our tests on over 100 crystals, our DFT code's and VASP's mean charges of an element differed by 0.01 e in the median, and by about 0.3 e at most, in perchlorates, where our DFT code's match a calculation with all the electrons."}, "notes": ["A Bader charge is not an oxidation state: in a salt it's usually smaller, and in an alloy it also counts how the atoms share the space.", "Our own script averages the atoms' charges, and gives any maximum of the density on a bond between two like atoms of a non-metal or metalloid to those atoms.", "Electrons between the atoms, as in an electride, count as an atom's unless the density has a maximum there.", "The remaining notes are on the crystal's structure and ground state.", "Without a U, r²SCAN+rVV10 can turn an insulating oxide or halide with moments into a metal."], "caution": "The crystal's structure or ground state is in some doubt; see the notes after the results.", "structure": {"cell": {"a": 6.911, "b": 3.786, "c": 9.358, "beta": 95.22}, "sites": [["Gd", "4i", 0.1439, 0, 0.1616], ["C", "4i", 0.4265, 0, 0.041], ["Cl", "4i", 0.1772, 0, 0.6563]], "relaxed_in": "r²SCAN+rVV10", "starting_structure": "a calculated one from the Open Quantum Materials Database"}, "values": {"mean_charges_e": {"Gd": 1.84, "C": -1.09, "Cl": -0.75}, "mean_basin_volumes_Å3": {"Gd": 16.3, "C": 13.8, "Cl": 30.7}}, "ground_state": {"method": "r²SCAN+rVV10", "program": "our DFT code", "energy_above_hull_meV_per_atom": 0, "magnetic_order": "antiferromagnetic"}, "notes_on_the_results": {"notes": ["The remaining notes are on the crystal's structure and ground state.", "r²SCAN+rVV10 can choose the wrong magnetic order in a metal."]}, "run_times": {"this_property": ["Our DFT code, r²SCAN+rVV10 single point with Bader charges (12 atoms, 392 k-points, spin-polarised): 53 s on 16 vCPUs (Intel Xeon)."]}}